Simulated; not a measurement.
{"formula": "BaMgO2", "space_group": "P3_121", "property": "band gap under pressure", "method": {"name": "r²SCAN, from cells of slightly less and more volume with the shape and atoms relaxed, at 0 K", "program": "dft", "known_error": "In our tests of r²SCAN on nine mostly stiff crystals without moments, the gap's dE/d ln V was on average 1.0 eV from the measured one and its dE/dP 7 meV per GPa, though a soft crystal's error per GPa can be many times that."}, "notes": ["The remaining notes are on the crystal's structure and ground state.", "The gap in r²SCAN is typically 20 to 30% too narrow, by our tests."], "values": {"gap_slope_with_pressure_meV_per_GPa": 45.1, "gap_slope_with_log_volume_eV": -3.9, "least_direct_gap_slope_with_log_volume_eV": -4.4, "hydrostatic_bulk_modulus_GPa": 86.4}, "structure": {"cell": {"a": 5.901, "c": 6.753}, "sites": [["Ba", "3a", 0.3453, 0, "1/3"], ["Mg", "3b", 0.4248, 0, "5/6"], ["O", "6c", 0.1308, 0.702, 0.9599]], "relaxed_in": "r²SCAN", "starting_structure": "a calculated one from the Materials Project"}, "ground_state": {"method": "r²SCAN", "program": "dft", "energy_above_hull_meV_per_atom": 55, "band_gap_eV": 3.79, "magnetic_order": "none"}, "notes_on_the_results": {"notes": ["With 2% less and more volume (steps of 0.02 in ln V), and the shape and atoms relaxed, the pressure changes by +1.80 and −1.66 GPa, which is a bulk modulus of 86.4 GPa. Each 1% of volume changes a by 0.32% and c by 0.36%.", "The r²SCAN gap changes by +77 meV when squeezed and by −78 meV when stretched, so dE/d ln V is −3.90 eV and dE/dP is 45.1 meV per GPa.", "The least direct gap changes by +88 meV when squeezed and by −88 meV when stretched, so its dE/d ln V is −4.40 eV and its dE/dP is 50.9 meV per GPa."]}, "run_times": {"this_property": ["r²SCAN relaxation in a fixed cell, 5 runs (12 atoms, 243 k-points): from 9 s (1 step) to 19 s (4 steps) on 16 vCPUs (AMD EPYC), summing to 67 s.", "r²SCAN single point with band energies, 3 runs (12 atoms, 4×4×4 k-mesh, bands at 51 k-points): 20 s each on 4 vCPUs (AMD EPYC), summing to 60 s.", "Together these used 22 vCPU-minutes."]}}